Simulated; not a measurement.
{"formula": "Y2NiRu", "space_group": "P4/mmm", "property": "surface energy and work function", "of": {"face": "(1 0 0)", "termination": "half a plane of Y, with NiRu at 1.70 Å beneath it as cut"}, "method": {"name": "r²SCAN on a slab", "program": "dft", "known_error": "In our r²SCAN tests, work functions were 0.2 eV too low on average and up to 0.7 (37 faces of 16 crystals), and five elements' mean surface energies within 21% of measurement; compounds' are untested."}, "notes": ["The slab has no spin, so any moment that Ni would take up at the face is left out.", "The surface stress is rough: in our test on one face of a metal, it went from 0.8 to 1.9 N/m with the mesh and the thickness.", "The cut leaves half of one plane on each side, and a face that ends in a whole plane can have very different values.", "The cut breaks 22.0 Y–Y (3.33 to 3.40 Å), 17.6 Y–Ni (2.93 Å), 17.6 Y–Ru (2.92 Å) and 4.4 Ru–Ru (3.40 Å) bonds per nm², for the two new faces together.", "The slab is bare and stoichiometric. A learned potential (PET-OMat) chose its cut and starting positions, from which r²SCAN relaxed it. A reconstruction may have been missed, and no other thickness was tried."], "structure": {"cell": {"a": 3.399, "c": 6.701}, "sites": [["Y", "2g", 0, 0, 0.2513], ["Ni", "1c", 0.5, 0.5, 0], ["Ru", "1d", 0.5, 0.5, 0.5]], "relaxed_in": "r²SCAN", "starting_structure": "a calculated one from the Open Quantum Materials Database", "slab": {"atoms": 40, "thickness_A": 17.0, "surface_cell": {"a": 6.8, "b": 7.51, "gamma": 63.1}}}, "values": {"surface_energy_J_per_m2": 1.88, "work_function_eV": 2.44, "tensile_surface_stress_averaged_over_directions_N_per_m": 1.3, "outer_atoms_move_out_from_slab_middle_A": {"Y": -0.23}}, "ground_state": {"method": "r²SCAN", "program": "dft", "energy_above_hull_meV_per_atom": 0, "magnetic_order": "none"}, "notes_on_the_results": {"notes": ["Relaxing forms new Ni–Ni bonds of 2.60 Å.", "Another cut of this face gives 2.05 J/m², as the mean of its two sides.", "Another cut of this face gives 1.83 J/m²."]}, "run_times": {"this_property": ["The learned potential PET-OMat, first guess at the structure, which DFT may not use (4 atoms): 9 s on 4 vCPUs (AMD EPYC).", "The learned potential PET-OMat, screening and relaxations of candidate slabs, 3 runs (at most 112 atoms): from 30 s (1 face) to 2.4 min (14 faces) on 16 vCPUs (AMD EPYC), summing to 3.5 min.", "r²SCAN relaxation in a fixed cell, 5 runs (cell with vacuum): from 27 s (16 atoms, 66 k-points, 4 steps) to 58 s (40 atoms, 36 k-points, 5 steps) on 16 vCPUs, summing to 3.4 min.", "r²SCAN relaxation in a fixed cell (8 atoms, 121 k-points, cell with vacuum, 4 steps): 16 s on 4 vCPUs (AMD EPYC).", "r²SCAN single point, 8 runs: from 7 s (8 atoms, 1,440 k-points) to 47 s (40 atoms, 72 k-points, cell with vacuum) on 16 vCPUs, summing to 3.4 min.", "r²SCAN single point, 4 runs: from 10 s (4 atoms, 2,560 k-points) to 23 s (4 atoms, 2,688 k-points) on 4 vCPUs (AMD EPYC), summing to 67 s.", "Together these used 2.9 vCPU-hours.", "These runs were for 6 cuts of its faces together."]}}